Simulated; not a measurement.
{"formula": "MoB", "space_group": "I4_1/amd", "property": "electron–phonon coupling and superconductivity", "method": {"name": "Harmonic phonons and their coupling to the electrons by linear response in r²SCAN, without spin–orbit coupling, and then the isotropic Eliashberg equations, with an assumed μ* of 0.13, the conventional value (arXiv:cond-mat/9604124), which we take at the phonons' root mean square energy", "program": "dft", "known_error": "In our tests on 39 superconductors it gave 0.3 to 5.5 times the measured transition temperature, and typically 1.3 times, on 20 its λ was typically 1.5 times the value inferred from experiment, and a few metals that hardly superconduct, or don't, got transitions of up to 12 K."}, "notes": ["The mesh of phonons stands for a supercell 14 Å wide. The electrons' smearing of 0.4 eV, with which the phonons were calculated, can hide a weak charge-density wave. For the sums over the Fermi surface, the phonons and their coupling were interpolated onto a much denser mesh.", "Our own script gets the gap at 0 K, which is Δ and not 2Δ, from the isotropic transition by Mitrović's fit, the coherence length from that gap, and the penetration depth from λ and the plasma energy, as means over directions for a crystal without defects."], "caution": "Some of these results are doubtful; see the notes after them.", "structure": {"origin_choice": 2, "cell": {"a": 3.115, "c": 16.963}, "sites": [["Mo", "8e", 0, 0.25, 0.0718], ["B", "8e", 0, 0.25, 0.2196]], "relaxed_in": "r²SCAN", "starting_structure": "a measured one from the Crystallography Open Database"}, "values": {"electron_phonon_coupling_lambda": 0.4, "lambda_by_the_element_that_moves": {"Mo": 0.31, "B": 0.09}, "three_lowest_branches_share_of_lambda_percent": 24, "most_strongly_coupled_share_of_the_zone_that_gives_half_of_lambda_percent": 47, "superconducting_temperature_K": 0.65, "superconducting_temperature_at_other_mu_star_K": {"0.10": 1.5, "0.16": 0.22}, "superconducting_temperature_anisotropic_K": 0.74, "superconducting_temperature_by_mcmillans_formula_K": 0.74, "superconducting_temperature_by_allen_and_dynes_formula_K": 0.75, "superconducting_gap_meV": 0.099, "london_penetration_depth_nm": 42, "coherence_length_nm": 950, "sommerfeld_coefficient_with_phonon_enhancement_mJ_per_K2_per_mol_of_formula_units": 2.0, "states_of_both_spins_at_fermi_level_per_eV_per_atom": 0.31, "plasma_energy_eV": 5.6, "root_mean_square_fermi_speed_1e6_m_per_s": 0.63, "coupling_weighted_logarithmic_mean_phonon_energy_meV": 32, "coupling_weighted_root_mean_square_phonon_energy_meV": 41, "lambda_times_mean_square_phonon_energy_meV2": 670, "phonon_energy_below_which_half_of_lambda_lies_meV": 28, "highest_phonon_energy_meV": 88}, "measured": ["Measured on MoB (phase not stated): Sommerfeld coefficient 1.16 mJ/(K²·mol of atoms)."], "ground_state": {"method": "r²SCAN", "program": "dft", "energy_above_hull_meV_per_atom": 0, "magnetic_order": "none"}, "notes_on_the_results": {"notes": ["The anisotropic transition temperature is from equations that let the gap vary over the Fermi surface, and follow the density of states away from the Fermi level. At a quarter of that temperature, the middle 90% of the states at the Fermi level have gaps of 0.088 to 0.141 meV, a spread of 49% of their mean. With a transition under 1 K, that spread is unsure, and isn't among the values.", "With an eighth of the points on the mesh for the Fermi surface, λ comes out 2% lower, and the transition within 0.1 K. The full mesh's density of states is within 3% of the converged one. The phonons' own mesh wasn't refined. The phonons were calculated directly at none of the wavevectors that would double the primitive cell, so an instability there could be missed."]}, "run_times": {"this_property": ["r²SCAN single point, 2 runs (8 atoms): 7 s (100 k-points) and 10 s (1,024 k-points) on 4 vCPUs (AMD EPYC).", "r²SCAN relaxation (8 atoms, 576 k-points, 4 steps): 13 s on 4 vCPUs (AMD EPYC).", "r²SCAN DFPT electron–phonon coupling with its ground state, Boltzmann resistivity and Eliashberg equations (8 atoms, 200 k-points, 25-point q-mesh, 5,400-point fine k- and q-mesh): 69 min on 16 vCPUs (AMD EPYC).", "Together these used 19 vCPU-hours."]}}